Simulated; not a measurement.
{"formula": "PrY3S6", "space_group": "P2_1/m", "property": "orbital make-up of the electronic states", "method": {"name": "r²SCAN, with Löwdin's projections of the states", "program": "our DFT code", "known_error": "In our tests on 61 crystals, our DFT code and VASP agreed within 0.05 eV on a centre and 1 point on a share nine times in ten, but another choice of orbitals often changes a share by 10 to 60% of itself, and typically moves a centre by 0.1 eV, or by 0.3 for an early metal's d and 0.7 for a metal's p."}, "notes": ["Our DFT code projects the states on free atoms' orbitals, made orthogonal by Löwdin's method, and our own script averages over energy, so counts and shares are approximate.", "A shell's centre is the mean energy of the middle 80% of its filled states, over all its element's atoms, and its marks are the means around their 10% and 90% points. Its count includes its share of the bonds, so a formally empty shell has one too.", "Energies are from the valence-band top, and states are counted down to −17 eV. A shell may have gaps between its marks, so its centre is a mean and needn't be a level. Weight in a distant band can pull a mark far out, and the centre too.", "The shares of the highest filled and the lowest empty state are means over any states that are degenerate with them. Those within 0.3 eV can differ, since a flatter band nearby can outweigh that state.", "The rest of the states lies in shells that aren't named, such as most elements' outer s, or in no orbital, as between the atoms. Most metals' empty p shells aren't projected on, so their neighbours' counts and shares take in part of that weight.", "The d shells of Pr and Y are wide enough to take in part of the neighbours' states, so their weight in the filled states can be too high.", "The remaining notes are on the crystal's structure and ground state.", "Pr is calculated as trivalent, with its 4f electrons held in the core, so their moment and levels are left out. Its PAW file is pslibrary's, regenerated with an added f projector that was set by agreement with VASP.", "The gap in r²SCAN is typically 20 to 30% too narrow, by our tests."], "values": {"filled_shells": {"Pr 5d": {"electrons_per_atom": 1.8, "centre_eV": null, "lower_mark_eV": null, "upper_mark_eV": -1.1}, "Y 4d": {"electrons_per_atom": 1.7, "centre_eV": null, "lower_mark_eV": null, "upper_mark_eV": -1.2}, "S 3p": {"electrons_per_atom": 4.8, "centre_eV": -2.12, "lower_mark_eV": -3.5, "upper_mark_eV": -0.9}}, "shares_within_0.3_eV_of_the_valence_band_top_percent": {"S 3p": 93, "Y 4d": 3, "Pr 5d": 1, "the rest": 3}, "shares_within_0.3_eV_of_the_conduction_band_bottom_percent": {"Pr 5d": 42, "Y 4d": 41, "S 3p": 12, "the rest": 5}, "shares_of_the_highest_filled_state_percent": {"S 3p": 97, "the rest": 3}, "shares_of_the_lowest_empty_state_percent": {"Pr 5d": 41, "Y 4d": 40, "S 3p": 13, "the rest": 6}}, "structure": {"cell": {"a": 11.1, "b": 4.003, "c": 11.376, "beta": 108.72}, "sites": [["Pr", "2e", 0.0493, 0.25, 0.1947], ["Y", "2e", 0.1616, 0.25, 0.5867], ["Y", "2e", 0.441, 0.25, 0.3325], ["Y", "2e", 0.6803, 0.25, 0.0023], ["S", "2e", 0.118, 0.25, 0.963], ["S", "2e", 0.3951, 0.25, 0.5587], ["S", "2e", 0.4774, 0.25, 0.1114], ["S", "2e", 0.7348, 0.25, 0.7722], ["S", "2e", 0.8037, 0.25, 0.2515], ["S", "2e", 0.9181, 0.25, 0.5937]], "relaxed_in": "r²SCAN", "starting_structure": "a calculated one from the Materials Project"}, "ground_state": {"method": "r²SCAN", "program": "our DFT code", "energy_above_hull_meV_per_atom": 0, "magnetic_order_without_4f_moments": "none"}, "notes_on_the_results": {"notes": ["Part of Pr 5d lies far down, among the s bands, which pull its lower mark down to −10.7 eV, and can pull its centre too, which comes out at −3.19 eV, so neither is given as a value.", "Part of Y 4d lies far down, among the s bands, which pull its lower mark down to −11.7 eV, and can pull its centre too, which comes out at −3.44 eV, so neither is given as a value."]}, "run_times": {"this_property": ["Our DFT code, r²SCAN single point with density of states (20 atoms, 54 k-points, 504-point k-mesh for the density of states): 62 s on 16 vCPUs (AMD EPYC)."]}}